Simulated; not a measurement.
{"formula": "Rh2MnGe", "space_group": "Fm-3m", "property": "plasma frequency and Fermi velocity", "method": {"name": "r²SCAN", "program": "The DFT code and BoltzTraP2 26.3.1", "known_error": "In our tests on 28 metals, its plasma frequencies missed the measured ones by 13% in the median and were mostly too high, most of all in the magnets Fe and FeSn, at 1.7 and 2.6 times the measured."}, "notes": ["BoltzTraP2 interpolated the bands from 120 irreducible k-points. The sums over the Fermi surface are at 300 K, without spin–orbit coupling. The plasma frequency is Drude's, unscreened. All electrons are taken to have one mean free path λ, which isn't calculated. Correlations that make electrons heavier are left out.", "These are the figures of the magnetic order that is given, and can change much with that order.", "The remaining notes are on the crystal's structure and ground state.", "r²SCAN can give a metal moments that are too large, or that the real one lacks, and can choose the wrong order."], "structure": {"cell": {"a": 6.036}, "sites": [["Rh", "8c", 0.25, 0.25, 0.25], ["Mn", "4a", 0, 0, 0], ["Ge", "4b", 0.5, 0.5, 0.5]], "relaxed_in": "r²SCAN", "starting_structure": "a calculated one from the Materials Project"}, "values": {"plasma_frequency_eV": 4.68, "rms_fermi_velocity_1e5_m_per_s": 6.51, "resistivity_times_mean_free_path_1e-16_ohm_m2": 15.5, "spin_polarisation_of_current_percent": 91}, "ground_state": {"method": "r²SCAN", "program": "dft", "energy_above_hull_meV_per_atom": 0, "magnetic_order": "ferromagnetic"}, "notes_on_the_results": {"notes": ["The mean plasma frequency is 4.58 eV for the majority spin and 0.98 eV for the minority spin, which add in squares. In these sums the two spins have 0.25 and 0.02 states per eV and atom, with root-mean-square velocities of 6.58 and 5.35 × 10⁵ m/s. With one relaxation time, the current's spin polarisation is 91%, in favour of the majority spin."]}, "run_times": {"this_property": ["r²SCAN single point with band energies, 3 runs (4 atoms, 16×16×16 k-mesh, spin-polarised): from 19 s (bands at 56 k-points) to 36 s (bands at 120 k-points) on 4 vCPUs (AMD EPYC), summing to 81 s.", "BoltzTraP2, band interpolation and Boltzmann transport, 2 runs (4 atoms, 8 bands): 15 s (56 irreducible k-points) and 17 s (120 irreducible k-points) on 4 vCPUs (Intel Xeon).", "Together these used 7.5 vCPU-minutes."]}}